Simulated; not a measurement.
{"title": "Later ligand exchange, on α-cristobalite SiO₂(101) with 4.9 single silanols per nm²: first ZrCl₄ binds at O–H and loses Cl as HCl; and in this step the grafted group loses Cl as HCl to another O–H", "sort": "later ligand exchange", "process": "Steps of this sort occur in a precursor's half-cycle of atomic layer deposition. These molecules and this surface are one of many combinations that were calculated for comparison, and need not be a working process.", "equation": "O–H* + O–ZrCl₃* → (O)₂ZrCl₂* + HCl", "notation": "A star marks what is bound to the surface. The atoms before a grafted atom count the surface's hydrogens that its ligands have taken, and it may be bonded to more.", "surface": "α-cristobalite SiO₂(101) with 4.9 single silanols per nm², carrying the product of O–H* + ZrCl₄ → O–ZrCl₃* + HCl. Its Zr atom is bonded to one O and one OH of the face's own", "molecules": ["ZrCl₄, zirconium tetrachloride", "HCl, hydrogen chloride"], "series": [{"series": "on several surfaces: first ZrCl₄ binds at X–H and loses Cl as HCl; and in this step the grafted group loses Cl as HCl to another X–H", "what_changes": "the surface", "here": "α-cristobalite SiO₂(101) with 4.9 single silanols per nm²"}, {"series": "on α-cristobalite SiO₂(101) with 4.9 single silanols per nm²: first MCl₄ binds at O–H and loses Cl as HCl; and in this step the grafted group loses Cl as HCl to another O–H", "what_changes": "the central atom M", "here": "Zr"}, {"series": "on α-cristobalite SiO₂(101) with 4.9 single silanols per nm²: first ZrL₄ binds at O–H and loses L as HL; and in this step the grafted group loses L as HL to another O–H", "what_changes": "the ligand L", "here": "Cl"}, {"series": "on α-cristobalite SiO₂(101) with 4.9 single silanols per nm²: ZrCl₄ loses one Cl after another, the first as it arrives from the gas", "what_changes": "the number of ligands already lost", "here": 1}], "method": {"slab": "The slab was cut from the bulk crystal, with two sheets of tetrahedra. Its lowest layers are held at the bulk's places, and their cut bonds are capped with H. Its top was annealed with the learned potential PET-MAD-S 1.6, and r²SCAN+rVV10 then chose among several forms. The cell has r²SCAN+rVV10's own lattice constants. For this record DFT relaxed all but the 40 held atoms of the slab's 115 (ZrSi₃₂H₁₅O₆₄Cl₃), in a periodic cell of 12.86 by 12.86 Å at 99° (1.63 nm²) that is 25 Å high.", "dft": "Plane-wave PAW DFT in our DFT code, with a cutoff of 540 eV (around which the plane waves fade out), the Γ point alone, Gaussian smearing of 0.01 eV and a dipole correction. Each gas is one molecule in a box, at the same cutoff. Structures were converged on r²SCAN+rVV10's own forces, to 0.03 eV/Å unless a doubt says otherwise, by our optimiser, in which a learned potential only chooses the next point. Each energy is then a single point with a search for lower electronic states, magnetic ones included. The values in HSE06-D3(BJ), rev-vdW-DF2, RPBE and ωB97M-V are such single points on r²SCAN+rVV10's structures, and not those methods' own minima or saddles. RPBE has no dispersion term, so can put a state that dispersion binds, as it does a large adsorbed molecule, far too high.", "search": "Paths were searched with the potential PET-MAD (PET-MAD-S 1.6, learned from r²SCAN without spin), with D3(BJ) added. From 12 choices of reacting atoms it relaxed 204 poses with the bonds half made, tried to climb from 32 of them to saddles, and drove the bonds from 20 other starts, and found 50 paths, repeats included. The choices were of these sorts: at an OH bonded to one Si and one Zr, with that group's own hydrogen; at an OH bonded to one Si, with that group's own hydrogen; at an OH bonded to one Si and one Zr, with the proton of a neighbour, an OH bonded to one Si. A second learned potential made 160 further searches for saddles. 9 of the lowest paths were then tried in DFT. The record gives one that runs downhill from the gas if there is one, and otherwise the lowest, preferring those without side reactions. Each saddle has a negative curvature in DFT, and was followed down on both sides. A lower path, or another reaction altogether, may exist.", "clusters": "A value “on a cluster” is the slab's in ωB97M-V, plus the named method's less ωB97M-V's on H9Cl3O3Si2Zr, which is cut from each structure around the reacting atoms, with H on its 7 cut bonds. A gas is its own cluster. Those runs are our DFT code's, all-electron and scalar-relativistic, with the functionals in x2c-TZVPPall with added diffuse functions, and with no counterpoise correction. CCSD(T) is on restricted Hartree–Fock orbitals, with a frozen core and frozen natural orbitals, in x2c-TZVPPall, and MP2 adds the step to x2c-QZVPPall with diffuse functions, without extrapolating. Whatever the cluster leaves out, such as most of a molecule's binding by dispersion, stays the hybrid's. As a test of the cut, the change from r²SCAN+rVV10 to ωB97M-V in the barrier differs by 0.00 eV between cluster and slab, or 0% of that value.", "zero_point_terms": "They are harmonic, from the vibrations of 10 atoms at and around the reacting bonds, with all the others held. Each is for r²SCAN+rVV10's own states, and needn't suit a method whose value is between others.", "warnings": "The optimiser's points go through the program's interface for dynamics, which can warn of a trajectory's energy whenever the search jumps to an unrelated structure. A real change of electronic state at a given structure shows against its single point, and is then listed as a doubt."}, "known_errors": ["This sort of step missed our check against measurements. Against 4 measured apparent activation energies, of silanes with silica's OH and of water with Al–CH₃, with zero-point terms added, r²SCAN+rVV10 was off by 0.27 eV on average (31% of their mean size), and too low in 2. On the same structures the error was 0.26 eV (30%) in HSE06-D3(BJ), 0.28 eV (33%) in rev-vdW-DF2, 0.48 eV (56%) in RPBE. Of 5 differences over 0.3 eV between those cases, r²SCAN+rVV10 had the right sign in 3, and was off by 0.45 eV (55%) on average. One reference was measured in supercritical CO₂, and one is our slope through two measured rates. No barrier of a metal precursor, or on a nitride, was checked. As a rough test of energies, one molecule's ligand exchanges in r²SCAN+rVV10 released this share of a whole cycle's measured heat, which includes the film's condensation: 72% for Al₂O₃.", "In 97 random steps of this kind, searched with one potential, a second search with twice the tries found a path more than 0.1 eV lower, or one with no barrier, in 16, where barriers averaged 0.9 eV. Three slower ones hadn't ended, and neither search can find a mechanism that wasn't among its routes.", "On our structures, mostly of non-metals, VASP's single points repeated 133 of r²SCAN+rVV10's barriers to 0.008 eV on average (1% of their mean size), and 159 reaction energies to 0.012 eV (1%). A finer k-mesh moved such values by under 0.01 eV on average (under 1%), and by 0.17 eV at most.", "Energies are electronic ones, extrapolated to no smearing, with no zero-point, thermal or entropy terms and no spin–orbit coupling. They hold for this slab and coverage, and the slab's size wasn't varied for this case."], "reacting_bonds": {"site_and_mechanism": "at an OH bonded to one Si, with that group's own hydrogen", "bonds_to_form": ["H109–Cl114", "Zr112–O105"], "bonds_to_break": ["O105–H109"], "bonds_free_to_break_or_stay": ["Zr112–Cl114"]}, "outcome": "One saddle was found on the path. The path's largest rise is from the surface before the step to the products apart.", "values": [{"quantity": "barrier", "definition": "The energy of the saddle less that of the surface before the step. The path itself starts 0.04 eV above the latter, and no barrier between those two was calculated.", "eV": {"r²SCAN+rVV10": 0.68, "CCSD(T) on a cluster": 0.76, "HSE06-D3(BJ)": 0.7, "rev-vdW-DF2": 0.62, "RPBE": 0.61, "ωB97M-V": 0.79}, "agreement": "The slab's 4 methods with dispersion span 0.17 eV, or 25% of r²SCAN+rVV10's value.", "zero_point_term_to_add_eV": {"r²SCAN+rVV10": -0.15}}, {"quantity": "reverse barrier", "definition": "The energy of the saddle less that of the path's end.", "eV": {"r²SCAN+rVV10": 0.11, "CCSD(T) on a cluster": 0.24, "HSE06-D3(BJ)": 0.16, "rev-vdW-DF2": 0.13, "RPBE": 0.25, "ωB97M-V": 0.26}, "agreement": "The slab's 4 methods with dispersion span 0.15 eV, or 136% of r²SCAN+rVV10's value.", "zero_point_term_to_add_eV": {"r²SCAN+rVV10": -0.03}}, {"quantity": "largest rise", "definition": "Each method's own largest rise from one state to a later one, between the reactants and the products, among the states that it calculated. In r²SCAN+rVV10 it's from the surface before the step to the products apart.", "eV": {"r²SCAN+rVV10": 0.8, "CCSD(T) on a cluster": 0.76, "HSE06-D3(BJ)": 0.75, "rev-vdW-DF2": 0.65, "RPBE": 0.61, "ωB97M-V": 0.79}, "agreement": "The slab's 4 methods with dispersion span 0.15 eV, or 19% of r²SCAN+rVV10's value.", "zero_point_term_to_add_eV": {"r²SCAN+rVV10": -0.16}}, {"quantity": "reaction energy", "definition": "The energy of the products apart less that of the surface before the step. It's negative where the step releases energy. The surface after was relaxed from this path's end, and may not be in its lowest form.", "eV": {"r²SCAN+rVV10": 0.8, "CCSD(T) on a cluster": 0.72, "HSE06-D3(BJ)": 0.75, "rev-vdW-DF2": 0.65, "RPBE": 0.24, "ωB97M-V": 0.76}, "agreement": "The slab's 4 methods with dispersion agree on the sign, and span 0.15 eV, or 19% of r²SCAN+rVV10's value. RPBE, without dispersion, has the same sign as r²SCAN+rVV10.", "zero_point_term_to_add_eV": {"r²SCAN+rVV10": -0.16}}, {"quantity": "reaction energy before anything leaves", "definition": "The energy of the path's end less that of the surface before the step.", "eV": {"r²SCAN+rVV10": 0.57, "CCSD(T) on a cluster": 0.51, "HSE06-D3(BJ)": 0.55, "rev-vdW-DF2": 0.49, "RPBE": 0.37, "ωB97M-V": 0.53}, "agreement": "The slab's 4 methods with dispersion agree on the sign, and span 0.08 eV, or 14% of r²SCAN+rVV10's value. RPBE, without dispersion, has the same sign as r²SCAN+rVV10.", "zero_point_term_to_add_eV": {"r²SCAN+rVV10": -0.12}}, {"quantity": "desorption energy of what leaves", "definition": "The energy of the products apart less that of the path's end. It includes the surface's relaxation afterwards, and no barrier to it was searched for.", "eV": {"r²SCAN+rVV10": 0.23, "CCSD(T) on a cluster": 0.2, "HSE06-D3(BJ)": 0.2, "rev-vdW-DF2": 0.16, "RPBE": -0.13, "ωB97M-V": 0.23}, "agreement": "The slab's 4 methods with dispersion agree on the sign, and span 0.07 eV, or 30% of r²SCAN+rVV10's value. RPBE, without dispersion, has the opposite sign to r²SCAN+rVV10.", "zero_point_term_to_add_eV": {"r²SCAN+rVV10": -0.04}}], "rate_constants": {"about": "log₁₀ of rates in s⁻¹ over one saddle at one site, by harmonic transition-state theory. Each takes its method's energies, and r²SCAN+rVV10's quantum vibrations of the atoms that the zero-point terms cover, with those under 50 cm⁻¹ raised to that. The spread is that of the methods with dispersion. It isn't the whole error, since tunnelling, other paths, anharmonic motion and the other atoms' entropy are left out. None is given where a barrier is too low for the theory, or from a molecule that the method binds by under 3kT. They haven't been checked against measurements, and aren't rates of growth or etching.", "tables": [{"of": "From the surface before the step over the saddle. The products lie above this saddle, so the whole step can be far slower.", "rates": [{"celsius": 100, "log10_per_second": {"r²SCAN+rVV10": 5.6, "CCSD(T) on a cluster": 4.6, "HSE06-D3(BJ)": 5.3, "rev-vdW-DF2": 6.5, "RPBE": 6.5, "ωB97M-V": 4.1}, "spread_in_decades": 2.4}, {"celsius": 200, "log10_per_second": {"r²SCAN+rVV10": 7.2, "CCSD(T) on a cluster": 6.4, "HSE06-D3(BJ)": 6.9, "rev-vdW-DF2": 7.9, "RPBE": 7.9, "ωB97M-V": 5.9}, "spread_in_decades": 2.0}, {"celsius": 300, "log10_per_second": {"r²SCAN+rVV10": 8.2, "CCSD(T) on a cluster": 7.5, "HSE06-D3(BJ)": 8.0, "rev-vdW-DF2": 8.8, "RPBE": 8.8, "ωB97M-V": 7.2}, "spread_in_decades": 1.6}, {"celsius": 400, "log10_per_second": {"r²SCAN+rVV10": 8.9, "CCSD(T) on a cluster": 8.3, "HSE06-D3(BJ)": 8.7, "rev-vdW-DF2": 9.4, "RPBE": 9.4, "ωB97M-V": 8.1}, "spread_in_decades": 1.3}]}, {"of": "Backwards from the path's end over the saddle. The molecule can desorb instead, so this doesn't rank gases by how readily they react.", "rates": [{"celsius": 100, "log10_per_second": {"r²SCAN+rVV10": 10.7, "CCSD(T) on a cluster": 8.8, "HSE06-D3(BJ)": 10.0, "rev-vdW-DF2": 10.4, "RPBE": null, "ωB97M-V": 8.6}, "spread_in_decades": 2.1}, {"celsius": 200, "log10_per_second": {"r²SCAN+rVV10": 10.8, "CCSD(T) on a cluster": 9.3, "HSE06-D3(BJ)": 10.3, "rev-vdW-DF2": 10.6, "RPBE": null, "ωB97M-V": 9.1}, "spread_in_decades": 1.7}, {"celsius": 300, "log10_per_second": {"r²SCAN+rVV10": 10.9, "CCSD(T) on a cluster": 9.7, "HSE06-D3(BJ)": 10.5, "rev-vdW-DF2": null, "RPBE": null, "ωB97M-V": 9.5}}, {"celsius": 400, "log10_per_second": {"r²SCAN+rVV10": 10.9, "CCSD(T) on a cluster": null, "HSE06-D3(BJ)": null, "rev-vdW-DF2": null, "RPBE": null, "ωB97M-V": 9.8}}]}]}, "notes": ["Where two minima follow each other on the path, the saddle between them wasn't located. They can differ in conformation or in bonding.", "A separate search over sites and conformers found no product of this equation alone that lies more than 0.05 eV below this path's."], "states": {"about": "All of these are r²SCAN+rVV10's, unless a key names another method. An atom's number is its place in the cell, and a bonded neighbour is any atom within about 1.3 times the sum of the covalent radii, which at a saddle can be a mere contact. Energies count from the surface before the step, with any arriving gas far away. An imaginary wavenumber is from DFT's curvature along a direction that the optimiser's model gave, so its size is a lower limit. Stiff vibrations are the harmonic ones above 1300 cm⁻¹, of the atoms around the reacting bonds alone. A slab's gap and edges are those of the whole thin slab at its k-points, surface states and underside included, so they aren't the material's own. Where a molecule has no bound empty level, its LUMO is a state of its box. The dipole is the whole cell's, and is positive where its positive end is on top.", "in_order": [{"state": "the surface before the step", "is": "a minimum", "energy_eV": 0.0, "lengths_Å": {"H109–Cl114": 5.62, "Zr112–O105": 3.89, "O105–H109": 0.97, "Zr112–Cl114": 2.38}, "stiff_vibrations_per_cm": [3588, 3660], "bonded_neighbours_Å": {"O105": "H109 0.97, Si82 1.62", "H109": "O105 0.97", "Zr112": "O98 1.93, O104 2.39, Cl113 2.35, Cl114 2.38, Cl115 2.41", "Cl114": "Zr112 2.38"}, "bader_charges_e": {"O105": -1.47, "H109": 0.62, "Zr112": 2.51, "Cl114": -0.64}, "gap_eV": {"r²SCAN+rVV10": 4.81, "HSE06-D3(BJ)": 5.75}, "band_edges_from_the_vacuum_eV": {"r²SCAN+rVV10": {"highest_filled": -8.27, "lowest_empty": -3.46}, "HSE06-D3(BJ)": {"highest_filled": -8.89, "lowest_empty": -3.14}}, "dipole_e_Å": -0.46}, {"state": "the path's start", "is": "a minimum", "energy_eV": 0.04, "lengths_Å": {"H109–Cl114": 3.36, "Zr112–O105": 3.72, "O105–H109": 0.97, "Zr112–Cl114": 2.35}}, {"state": "intermediate 1", "is": "a minimum", "energy_eV": 0.34, "lengths_Å": {"H109–Cl114": 2.1, "Zr112–O105": 2.32, "O105–H109": 0.99, "Zr112–Cl114": 2.5}, "other_bonds_since_the_reactants": "O104–Zr112 parted"}, {"state": "the saddle", "is": "a saddle", "energy_eV": 0.68, "lengths_Å": {"H109–Cl114": 1.43, "Zr112–O105": 2.07, "O105–H109": 1.37, "Zr112–Cl114": 2.84}, "angles_deg": {"O105–H109–Cl114": 150, "Zr112–Cl114–H109": 58, "H109–O105–Zr112": 87, "Cl114–Zr112–O105": 65}, "imaginary_wavenumber_per_cm": 295, "stiff_vibrations_per_cm": [1482, 3815], "bonded_neighbours_Å": {"O105": "Si82 1.64, Zr112 2.07", "H109": "Cl114 1.43", "Zr112": "O98 1.93, O105 2.07, Cl115 2.32, Cl113 2.37, Cl114 2.84", "Cl114": "H109 1.43, Zr112 2.84"}, "bader_charges_e": {"O105": -1.47, "H109": 0.48, "Zr112": 2.53, "Cl114": -0.54}, "gap_eV": {"r²SCAN+rVV10": 5.2, "HSE06-D3(BJ)": 6.21}, "dipole_e_Å": -0.34, "other_bonds_since_the_reactants": "O104–Zr112 parted"}, {"state": "the path's end", "is": "a minimum", "energy_eV": 0.57, "lengths_Å": {"H109–Cl114": 1.28, "Zr112–O105": 1.95, "O105–H109": 2.87, "Zr112–Cl114": 3.11}, "stiff_vibrations_per_cm": [2927, 3812], "bonded_neighbours_Å": {"O105": "Si82 1.62, Zr112 1.95", "H109": "Cl114 1.28", "Zr112": "O98 1.93, O105 1.95, Cl115 2.34, Cl113 2.40, Cl114 3.11", "Cl114": "H109 1.28, Zr112 3.11"}, "bader_charges_e": {"O105": -1.48, "H109": 0.32, "Zr112": 2.54, "Cl114": -0.29}, "gap_eV": {"r²SCAN+rVV10": 5.43, "HSE06-D3(BJ)": 6.51}, "dipole_e_Å": -0.07, "other_bonds_since_the_reactants": "O104–Zr112 parted"}, {"state": "the surface after the step", "is": "a minimum", "lengths_Å": {"Zr112–O105": 1.93}, "stiff_vibrations_per_cm": [3799], "bonded_neighbours_Å": {"O105": "Si82 1.63, Zr112 1.93", "Zr112": "O98 1.93, O105 1.93, Cl115 2.34, Cl113 2.38"}, "bader_charges_e": {"O105": -1.46, "Zr112": 2.54}, "gap_eV": {"r²SCAN+rVV10": 5.46, "HSE06-D3(BJ)": 6.56}, "band_edges_from_the_vacuum_eV": {"r²SCAN+rVV10": {"highest_filled": -8.37, "lowest_empty": -2.91}, "HSE06-D3(BJ)": {"highest_filled": -9.16, "lowest_empty": -2.6}}, "dipole_e_Å": -0.24, "other_bonds_since_the_reactants": "O104–Zr112 parted"}, {"state": "the leaving gas", "is": "a molecule of HCl", "lengths_Å": {"H109–Cl114": 1.28}, "stiff_vibrations_per_cm": [2971], "bonded_neighbours_Å": {"H109": "Cl114 1.28", "Cl114": "H109 1.28"}, "bader_charges_e": {"H109": 0.29, "Cl114": -0.29}, "homo_lumo_gap_eV": {"r²SCAN+rVV10": 7.77, "HSE06-D3(BJ)": 8.29}}]}, "structures": {"about": "Positions in Å of the reacting groups and the atoms that hold them, with the vacuum along +z. The slab is periodic in its plane, so two bonded atoms may be printed a cell apart. The minima and saddles are r²SCAN+rVV10's.", "the path's start": "Si82 3.35 2.81 12.79; O98 3.65 -1.43 13.82; O104 6.68 -1.26 14.10; O105 3.04 2.16 14.24; H109 3.78 2.06 14.85; Zr112 4.67 -0.97 15.40; Cl113 5.55 -2.87 16.47; Cl114 2.86 -0.50 16.83; Cl115 5.71 1.20 15.64", "the saddle": "Si82 3.41 2.66 12.73; O98 3.25 -1.20 13.71; O104 6.99 -1.16 14.25; O105 3.21 1.87 14.15; H109 2.65 2.48 15.24; Zr112 2.84 0.07 15.10; Cl113 0.71 -0.78 15.71; Cl114 2.00 2.39 16.51; Cl115 4.41 -0.43 16.74", "the path's end": "Si82 3.40 2.67 12.74; O98 3.27 -1.23 13.76; O104 7.00 -1.17 14.24; O105 3.24 1.84 14.13; H109 3.23 3.22 16.65; Zr112 3.01 0.16 15.08; Cl113 0.81 -0.38 15.86; Cl114 2.29 2.44 17.06; Cl115 4.68 -0.22 16.68"}, "run_times": ["search for the lowest product with the learned potential PET-MAD and D3(BJ), 2 runs (115 to 117 atoms): 532 to 596 s each on 16 vCPUs (AMD EPYC).", "first guesses at the step's saddles with the learned potential PET-MAD and D3(BJ), 2 runs (115 to 117 atoms): 505 to 585 s each on 16 vCPUs (AMD EPYC).", "relaxations with a learned potential, and not DFT, 2 runs (113 to 115 atoms): 21 to 38 s each on one shared H100.", "checks of the proposed structures with the learned potential PET-MAD and D3(BJ), 3 runs (115 to 117 atoms): 29 to 105 s each on 8 vCPUs (AMD EPYC, Intel Xeon).", "r²SCAN+rVV10 relaxation in our DFT code, with the learned potential PET-MAD choosing the steps, 11 runs (112 to 115 atoms): 25 to 160 s each on 16 vCPUs (AMD EPYC, Intel Xeon).", "r²SCAN+rVV10 single point in our DFT code, with a search for lower electronic states, 17 runs (112 to 115 atoms): 40 to 153 s each on 16 vCPUs (AMD EPYC, Intel Xeon).", "r²SCAN+rVV10 relaxation of a molecule in our DFT code, with the learned potential PET-MAD choosing the steps, 2 runs (2 to 5 atoms): 10 to 16 s each on 8 vCPUs (AMD EPYC).", "r²SCAN+rVV10 single point of a molecule in our DFT code, with a search for lower electronic states, 2 runs (2 to 5 atoms): 25 to 27 s each on 8 vCPUs (AMD EPYC, AMD EPYC 9755).", "search for the step's paths with the learned potential PET-MAD and D3(BJ) (115 atoms): 3,299 s on 16 vCPUs (Intel Xeon).", "searches for saddles and their ends with a learned potential, and not DFT, 3 runs (115 atoms): 30 to 199 s each on one shared H100.", "turning groups about their bonds, with no energies: 2 s on 4 vCPUs (AMD EPYC).", "r²SCAN+rVV10 search for saddles and their ends in our DFT code, with the learned potential PET-MAD choosing the steps (115 atoms): 2,263 s on 16 vCPUs (AMD EPYC).", "rev-vdW-DF2 single point of a molecule in our DFT code, with a search for lower electronic states (2 atoms): 16 s on 8 vCPUs (Intel Xeon).", "RPBE single point of a molecule in our DFT code, with a search for lower electronic states (2 atoms): 8 s on 8 vCPUs (AMD EPYC).", "HSE06-D3(BJ) single point of a molecule in our DFT code, with a search for lower electronic states (2 atoms): 15 s on 8 vCPUs (Intel Xeon).", "ωB97M-V single point of a molecule in our DFT code, with a search for lower electronic states (2 atoms): 38 s on 8 vCPUs (AMD EPYC).", "rev-vdW-DF2 single point in our DFT code, with a search for lower electronic states (115 atoms): 35 s on 16 vCPUs (AMD EPYC).", "RPBE single point in our DFT code, with a search for lower electronic states (115 atoms): 21 s on 16 vCPUs (AMD EPYC).", "HSE06-D3(BJ) single point in our DFT code, with a search for lower electronic states (115 atoms): 26 s on one H200.", "ωB97M-V single point in our DFT code, with a search for lower electronic states (115 atoms): 38 s on one H200.", "rev-vdW-DF2 single points on 3 structures in our DFT code, with a search for lower electronic states (115 atoms): 107 s on 16 vCPUs (AMD EPYC).", "RPBE single points on 3 structures in our DFT code, with a search for lower electronic states (115 atoms): 121 s on 16 vCPUs (AMD EPYC 9755).", "HSE06-D3(BJ) single points on 3 structures in our DFT code, with a search for lower electronic states (115 atoms): 39 s on one H100.", "ωB97M-V single points on 3 structures in our DFT code, with a search for lower electronic states (115 atoms): 154 s on one H100.", "r²SCAN+rVV10 force constants by finite differences in our DFT code, 4 runs (113 to 115 atoms): 544 to 976 s each on 16 vCPUs (Intel Xeon).", "r²SCAN+rVV10 force constants by finite differences in our DFT code (2 atoms): 41 s on 8 vCPUs (Intel Xeon).", "single points of a molecule or a capped cluster in HSE06-D3(BJ), ωB97M-V, r²SCAN+rVV10, in a triple-zeta basis, in our DFT code, 5 runs (2 to 18 atoms): 4 to 27 s each on 8 vCPUs (AMD EPYC).", "CCSD(T) of a molecule or a capped cluster in a triple-zeta basis, with MP2 in a quadruple-zeta one, in our DFT code, 3 runs (18 atoms): 43 to 55 s each on 32 vCPUs (AMD EPYC).", "CCSD(T) of a molecule or a capped cluster in a triple-zeta basis, with MP2 in a quadruple-zeta one, in our DFT code (16 atoms): 157 s on 16 vCPUs (Intel Xeon).", "CCSD(T) of a molecule or a capped cluster in a triple-zeta basis, with MP2 in a quadruple-zeta one, in our DFT code (2 atoms): 5 s on 8 vCPUs (AMD EPYC)."]}